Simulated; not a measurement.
{"material": "amorphous SiO₂/largely crystalline HfO₂ with an oxide layer of 50% Al and 50% Ho, at 10.9×10¹⁴ cations/cm²", "family": "thinner and thicker dipole layers between amorphous silica and largely crystalline hafnia", "design": {"dopant": "Al", "codopant": "Ho", "share": 50, "cations": 12}, "added_cations_1e14_per_cm2": {"Al": 5.44, "Ho": 5.44}, "method": "Learned potentials made this structure. NEP89 quenched the two films, and PET-MAD relaxed them, and then, with every mass set to 25 u, melted the middle of the stack at 5000 K, held it at 3200 K for 4.5 ps, cooled it to 1400 K in 9 ps and then to 100 K, and relaxed it. r²SCAN in our DFT code at 500 eV (PAW, Γ point, dipole correction) then relaxed it for up to 12 steps, towards 0.12 eV/Å. Atoms tagged 0 stayed where the potentials put them, and those tagged 2 moved as one body. The undoped stacks' and crystalline oxides' values were calculated beforehand in our DFT code, with the same PAW files. A threshold shift is the vacuum step of a blank, which is the same stack with a layer of HfO₂, less this stack's. The learned potential is poor for open 4f shells, so it melted Y in place of Ho, and only the DFT relaxation tells the two apart. There Ho is trivalent, with its 4f electrons held in the core, so their levels are left out of the gap. The blank's layer has as many cations as this one. What HSE06 adds to the blank is taken from a blank with eight. No cell was tested for whether bonds still join the silica to the hafnia.", "check_against_measurements": "At this dose the method failed its check. With La, Al and Y, mean shifts from the blank were 0.37 V off, where predicting no shift gives 0.29, though the three came out in the measured order. From the stack with no layer, which wasn't the check's zero, they were 0.20 V off. The measured values were interpolated or scaled from other doses, and the other elements and quantities are unchecked at this one. Measured with Al alone, in other stacks: +40 mV for each 10¹⁴/cm² (Suarez-Segovia et al., IEEE Electron Device Letters), and +0.12 V for 0.56 nm of its oxide (Zheng et al., IEEE Transactions on Electron Devices, 2022). No measured shift was compared for Ho.", "limits": "There is no silicon channel, gate metal or fixed charge, and the layer was put at the interface by hand. The potentials have no explicit long-range electrostatics. PET-MAD's energies favour large dipoles more than r²SCAN's do, so it probably exaggerates differences between layers. The slab's free faces can set its gap. The melt's height is fixed by an assumed volume for each oxide, which the added thickness mostly repeats.", "note": "This is one small glass. Its step scatters from glass to glass by 0.6 to 1.2 V, depending on the layer, so only the mean of many is a prediction. A state's shares are as our DFT code divides it among the atoms, and another division would give other shares.", "caution": "Some of these results are doubtful; see the notes after them.", "zero_of_the_shifts": "The blank only adds HfO₂ to HfO₂, which should shift nothing, yet its vacuum step lies 0.41 ± 0.05 V from that of the stack with no layer, for an unknown cause. So the zero of these shifts is unsure by about that much, and those from the blank were mostly more negative than the measured ones. This layer's mean shift is negative from the blank and positive from the stack with no layer, so the calculation doesn't show which way it moves a threshold.", "threshold_shift_of_all_cells_V": {"mean": -0.282, "standard_error": 0.087, "cells": 128, "mean_from_the_stack_with_no_layer": 0.128}, "r2SCAN": {"vacuum_step_hafnia_less_silica_eV": -2.826, "slab_gap_eV": 3.41, "highest_filled_state_shares": {"Si": 0.03, "O": 0.96, "Hf": 0.0, "Ho": 0.01, "Al": 0.0}, "lowest_empty_state_shares": {"Si": 0.0, "O": 0.4, "Hf": 0.6, "Ho": 0.0, "Al": 0.0}, "threshold_shift_V": 1.323, "largest_force_left_eV_per_angstrom": 0.103, "dopants": {"Al": {"effective_coordination_number": 3.93, "oxygen_bond_angstrom": 1.767, "share_of_its_oxygens_on_Si": 0.17, "share_of_its_oxygens_on_Hf": 0.56}, "Ho": {"effective_coordination_number": 4.74, "oxygen_bond_angstrom": 2.222, "share_of_its_oxygens_on_Si": 0.42, "share_of_its_oxygens_on_Hf": 0.38}}, "Si_O_Si_bridges": 42, "oxygens_on_one_Si": 12, "O_O_bonds": 0}, "structure_from_the_learned_potentials": {"cell_angstrom": [10.5, 10.5, 30.0], "elements": "Si O O Si O O Si O O O O O O O O O O O Si Si O Si O O O O Si Si O O Si O O Si Si O Si O Si Si O O O O Si Si O O O O O O O Si Si O O O Si Si Si O O Si O O O Si O O O Si O O O O Hf O O O O Hf O O O O Hf O O O O O O Hf O Hf O O Hf O O O O Hf Hf Hf Hf Hf O Hf Hf Hf Hf O Hf Hf Hf O Hf O O O O Hf O Hf O O O O O O O O O O Hf O O Hf O Hf O O O O Ho Al O O O O O Ho O O O O Al Al O O Ho O Al O Al Ho O O Ho Ho Al O", "tags": "001001101000110110010000100110111011001001111000011011011100100101110101111211211112112222121222212212221121211121221122111221112212122211222112111111111111111111111111111111", "positions_angstrom": [[9.808, 4.388, 6.045], [6.827, 3.411, 7.839], [5.33, 6.114, 12.406], [0.954, 9.727, 6.492], [6.502, 7.398, 5.496], [4.96, 6.81, 9.875], [3.035, 4.514, 9.225], [2.878, 5.903, 8.401], [8.523, 7.368, 9.842], [0.759, 0.532, 5.507], [5.803, 4.938, 6.048], [9.678, 7.114, 7.5], [0.501, 6.825, 14.539], [1.717, 1.8, 11.25], [9.866, 4.404, 7.66], [3.028, 8.328, 9.261], [9.631, 1.292, 11.914], [4.779, 7.23, 7.333], [6.358, 0.833, 6.48], [8.604, 0.204, 11.242], [8.28, 4.0, 5.651], [10.03, 7.358, 5.937], [0.396, 3.266, 5.552], [7.738, 0.859, 7.379], [6.117, 4.584, 10.271], [0.888, 8.255, 5.811], [6.811, 3.658, 6.242], [9.966, 6.977, 10.484], [2.326, 7.187, 11.709], [4.859, 0.7, 7.196], [0.069, 4.161, 9.097], [0.516, 8.113, 10.049], [7.795, 7.027, 14.862], [3.263, 0.778, 7.631], [5.826, 3.457, 9.135], [3.499, 4.824, 10.793], [3.914, 7.117, 8.676], [10.159, 9.804, 7.514], [5.696, 1.457, 11.406], [6.037, 6.415, 6.692], [4.265, 3.652, 8.658], [0.413, 3.646, 12.414], [5.909, 2.059, 9.918], [1.646, 3.765, 9.01], [5.006, 5.591, 10.946], [0.844, 1.93, 6.357], [7.196, 6.24, 7.85], [6.655, 10.052, 5.499], [10.175, 5.834, 5.37], [2.12, 9.788, 11.185], [0.015, 5.554, 9.918], [2.39, 1.992, 6.92], [8.831, 9.305, 11.996], [2.794, 0.688, 10.78], [7.415, 8.677, 5.894], [9.908, 6.696, 12.069], [9.987, 2.981, 10.028], [3.107, 0.902, 9.211], [9.21, 0.554, 8.026], [8.287, 7.394, 8.268], [0.189, 2.421, 11.421], [6.299, 2.237, 5.636], [8.869, 8.301, 5.249], [2.046, 8.292, 10.588], [10.222, 1.77, 7.557], [7.023, 0.552, 11.595], [4.27, 0.671, 11.468], [5.632, 2.439, 14.223], [7.6, 8.695, 7.536], [8.916, 0.281, 9.611], [2.43, 9.941, 7.16], [0.866, 5.763, 15.713], [6.427, 2.714, 21.007], [9.043, 9.961, 15.012], [6.336, 5.387, 20.893], [6.314, 9.05, 24.74], [6.61, 4.006, 19.322], [4.198, 8.507, 20.179], [2.816, 9.053, 24.742], [1.372, 3.104, 17.745], [9.892, 7.974, 20.639], [9.776, 9.355, 19.02], [9.834, 2.626, 19.97], [4.561, 6.647, 22.737], [1.044, 5.212, 19.162], [4.074, 6.132, 18.707], [4.559, 2.65, 24.313], [9.812, 6.611, 24.698], [1.063, 9.372, 22.928], [2.813, 3.798, 24.751], [8.397, 5.116, 19.043], [6.31, 1.357, 24.684], [6.868, 0.49, 16.709], [2.813, 10.487, 23.208], [1.055, 1.402, 22.728], [6.315, 10.488, 23.211], [4.559, 1.397, 22.728], [1.56, 8.017, 19.233], [9.814, 10.492, 23.214], [9.814, 9.055, 24.746], [9.824, 5.476, 21.175], [4.564, 9.37, 22.922], [8.063, 1.401, 22.732], [4.564, 7.904, 24.318], [0.935, 1.555, 20.607], [8.017, 1.374, 20.619], [1.06, 2.65, 24.318], [2.826, 4.209, 18.743], [6.308, 3.798, 24.741], [0.959, 6.553, 20.635], [8.294, 6.698, 20.454], [10.07, 3.884, 18.247], [8.066, 7.904, 24.319], [6.536, 7.808, 20.587], [6.311, 5.238, 23.217], [2.811, 5.239, 23.224], [4.675, 6.63, 20.627], [3.18, 8.753, 17.318], [1.063, 7.906, 24.323], [9.811, 1.359, 24.689], [4.679, 3.448, 19.356], [2.872, 0.298, 21.081], [6.116, 0.243, 21.037], [9.813, 5.241, 23.225], [8.066, 6.65, 22.736], [2.862, 9.722, 19.366], [9.798, 0.274, 21.098], [7.388, 2.202, 18.825], [8.063, 4.124, 22.931], [8.067, 9.372, 22.926], [2.867, 5.709, 21.067], [2.813, 6.611, 24.694], [7.957, 10.169, 19.468], [2.809, 1.356, 24.679], [1.062, 4.125, 22.936], [6.316, 6.608, 24.689], [6.133, 9.345, 19.436], [1.07, 0.134, 19.181], [4.558, 4.121, 22.926], [8.061, 2.652, 24.318], [9.81, 3.801, 24.75], [4.591, 1.796, 20.617], [2.568, 2.731, 20.278], [1.059, 6.652, 22.74], [5.97, 9.406, 14.745], [8.475, 7.739, 18.58], [9.358, 8.098, 13.672], [1.596, 7.913, 17.442], [8.986, 2.985, 16.912], [7.0, 1.612, 14.411], [5.699, 8.422, 17.686], [9.446, 0.415, 17.598], [4.802, 6.444, 15.91], [1.252, 5.555, 12.684], [4.508, 0.387, 18.868], [1.285, 0.698, 15.741], [6.366, 4.855, 17.453], [5.633, 3.945, 14.821], [8.121, 1.544, 17.36], [5.066, 4.683, 16.265], [3.651, 3.89, 16.911], [1.497, 4.513, 14.9], [2.246, 2.584, 15.672], [0.169, 8.805, 17.089], [7.365, 0.031, 14.996], [1.984, 6.412, 16.723], [10.351, 10.359, 16.181], [4.832, 10.371, 16.351], [10.076, 5.457, 16.704], [4.358, 1.659, 15.044], [8.031, 6.322, 16.952], [5.814, 7.248, 14.114], [4.356, 7.3, 17.383], [5.469, 2.551, 12.6]]}, "structure_after_r2SCAN": {"cell_angstrom": [10.5, 10.5, 30.0], "elements": "Si O O Si O O Si O O O O O O O O O O O Si Si O Si O O O O Si Si O O Si O O Si Si O Si O Si Si O O O O Si Si O O O O O O O Si Si O O O Si Si Si O O Si O O O Si O O O Si O O O O Hf O O O O Hf O O O O Hf O O O O O O Hf O Hf O O Hf O O O O Hf Hf Hf Hf Hf O Hf Hf Hf Hf O Hf Hf Hf O Hf O O O O Hf O Hf O O O O O O O O O O Hf O O Hf O Hf O O O O Ho Al O O O O O Ho O O O O Al Al O O Ho O Al O Al Ho O O Ho Ho Al O", "tags": "001001101000110110010000100110111011001001111000011011011100100101110101111211211112112222121222212212221121211121221122111221112212122211222112111111111111111111111111111111", "positions_angstrom": [[9.808, 4.388, 6.045], [6.827, 3.411, 7.839], [5.6, 6.258, 12.346], [0.954, 9.727, 6.492], [6.502, 7.398, 5.496], [4.962, 6.839, 9.869], [3.06, 4.528, 9.244], [2.878, 5.903, 8.401], [8.565, 7.358, 9.846], [0.759, 0.532, 5.507], [5.803, 4.938, 6.048], [9.678, 7.114, 7.5], [1.262, 6.988, 14.178], [1.667, 1.826, 11.178], [9.866, 4.404, 7.66], [3.057, 8.389, 9.161], [9.617, 1.293, 11.86], [4.779, 7.23, 7.333], [6.358, 0.833, 6.48], [8.593, 0.193, 11.205], [8.28, 4.0, 5.651], [10.03, 7.358, 5.937], [0.396, 3.266, 5.552], [7.738, 0.859, 7.379], [6.133, 4.596, 10.244], [0.888, 8.255, 5.811], [6.811, 3.658, 6.242], [10.048, 7.004, 10.426], [2.389, 7.238, 11.525], [4.859, 0.7, 7.196], [0.097, 4.178, 9.079], [0.525, 8.22, 9.998], [8.737, 7.368, 14.576], [3.263, 0.778, 7.631], [5.831, 3.468, 9.115], [3.548, 4.863, 10.834], [3.914, 7.117, 8.676], [10.159, 9.804, 7.514], [5.753, 1.489, 11.33], [6.037, 6.415, 6.692], [4.265, 3.652, 8.658], [0.415, 3.681, 12.391], [5.923, 2.04, 9.833], [1.674, 3.76, 9.057], [5.105, 5.655, 10.962], [0.844, 1.93, 6.357], [7.196, 6.24, 7.85], [6.655, 10.052, 5.499], [10.175, 5.834, 5.37], [2.191, 9.828, 11.179], [0.127, 5.601, 9.854], [2.39, 1.992, 6.92], [8.823, 9.337, 12.072], [2.807, 0.765, 10.777], [7.415, 8.677, 5.894], [10.091, 6.727, 12.008], [9.956, 3.037, 10.019], [3.152, 0.905, 9.216], [9.21, 0.554, 8.026], [8.287, 7.394, 8.268], [0.156, 2.464, 11.408], [6.299, 2.237, 5.636], [8.869, 8.301, 5.249], [2.086, 8.374, 10.47], [10.222, 1.77, 7.557], [6.985, 0.449, 11.47], [4.248, 0.887, 11.542], [6.452, 2.66, 13.96], [7.6, 8.695, 7.536], [8.931, 0.238, 9.601], [2.43, 9.941, 7.16], [1.808, 6.023, 15.34], [7.513, 3.033, 20.606], [10.016, 10.281, 14.648], [7.409, 5.696, 20.487], [7.41, 9.396, 24.333], [7.676, 4.297, 18.914], [5.265, 8.827, 19.84], [3.912, 9.398, 24.335], [2.432, 3.36, 17.451], [10.972, 8.286, 20.238], [10.864, 9.627, 18.588], [10.888, 2.926, 19.592], [5.656, 6.993, 22.331], [2.124, 5.538, 18.756], [5.144, 6.476, 18.307], [5.655, 2.995, 23.907], [10.908, 6.957, 24.292], [2.158, 9.718, 22.522], [3.908, 4.144, 24.344], [9.451, 5.397, 18.667], [7.406, 1.702, 24.278], [7.91, 0.788, 16.305], [3.909, 10.833, 22.801], [2.151, 1.747, 22.322], [7.41, 10.833, 22.805], [5.654, 1.742, 22.321], [2.617, 8.327, 18.798], [10.91, 10.837, 22.808], [10.91, 9.4, 24.34], [10.923, 5.798, 20.768], [5.659, 9.716, 22.516], [9.159, 1.746, 22.326], [5.66, 8.249, 23.911], [2.026, 1.862, 20.181], [9.124, 1.691, 20.21], [2.156, 2.995, 23.912], [3.901, 4.53, 18.373], [7.403, 4.144, 24.334], [2.047, 6.874, 20.218], [9.378, 7.004, 20.04], [11.119, 4.185, 17.876], [9.161, 8.249, 23.912], [7.618, 8.11, 20.188], [7.407, 5.584, 22.811], [3.907, 5.584, 22.817], [5.763, 6.952, 20.218], [4.27, 9.042, 16.926], [2.159, 8.251, 23.917], [10.906, 1.705, 24.282], [5.751, 3.73, 18.926], [3.943, 0.604, 20.678], [7.201, 0.57, 20.651], [10.908, 5.587, 22.818], [9.162, 6.995, 22.33], [3.941, 10.013, 18.973], [10.905, 0.606, 20.718], [8.432, 2.471, 18.426], [9.159, 4.469, 22.525], [9.163, 9.718, 22.519], [3.955, 6.022, 20.665], [3.909, 6.956, 24.288], [9.06, 10.444, 19.122], [3.904, 1.702, 24.273], [2.158, 4.471, 22.53], [7.412, 6.954, 24.282], [7.223, 9.671, 19.074], [2.16, 0.438, 18.768], [5.654, 4.466, 22.52], [9.157, 2.998, 23.912], [10.906, 4.146, 24.344], [5.67, 2.11, 20.207], [3.666, 3.049, 19.937], [2.154, 6.998, 22.334], [6.877, 9.649, 14.453], [9.562, 8.013, 18.175], [10.242, 8.381, 13.406], [2.672, 8.219, 16.996], [10.049, 3.265, 16.554], [7.806, 1.808, 13.945], [6.791, 8.73, 17.353], [10.489, 0.696, 17.223], [5.91, 6.792, 15.485], [1.515, 5.493, 12.425], [5.583, 0.683, 18.479], [2.273, 1.011, 15.348], [7.396, 5.166, 17.057], [6.626, 4.172, 14.473], [9.168, 1.821, 16.957], [6.088, 5.03, 15.85], [4.638, 4.313, 16.522], [2.321, 4.708, 14.533], [3.216, 2.88, 15.387], [1.234, 9.107, 16.656], [8.304, 0.276, 14.571], [2.98, 6.733, 16.219], [11.357, 10.66, 15.776], [5.855, 10.65, 16.051], [11.077, 5.747, 16.406], [5.282, 1.945, 14.946], [9.038, 6.608, 16.561], [6.828, 7.598, 13.607], [5.484, 7.621, 16.971], [5.84, 2.663, 12.45]]}, "notes_on_the_results": {"known_limit": "Where our DFT code holds a lanthanide's 4f shell in the core, it uses pslibrary's PAW files with an added f projector. That projector was set by agreement with VASP, so a repeat in VASP isn't wholly independent. "}, "run_times": ["melt and quench of 2 cells with the learned potential PET-MAD, 64 runs (174 atoms): 2,247 to 5,195 s each on 4 vCPUs (AMD EPYC, Intel Xeon).", "r²SCAN relaxation in our DFT code, 128 runs (174 atoms): 154 to 872 s each on 16 vCPUs (AMD EPYC, Intel Xeon).", "HSE06 single point in our DFT code, 4 runs (174 atoms): 819 to 1,365 s each on 16 vCPUs (AMD EPYC, Intel Xeon)."]}